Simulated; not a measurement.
{"title": "Au dissolved in Mo₃Si", "series": ["Au in silicides, between the sites", "Au in silicides, on a metal's site", "Au in silicides, on a non-metal's site", "Guests in Mo₃Si, between the sites", "Guests in Mo₃Si, on the Mo site", "Guests in Mo₃Si, on the Si site"], "method": "Plane-wave PAW DFT in our DFT code, in a neutral periodic cell of the ideal crystal, of fixed size, at 0 K, with no zero-point energy or spin–orbit coupling. The learned potential PET-MAD-S 1.6 proposed starting structures, and gives none of the values. r²SCAN relaxed them with quicker settings: a 2×2×2 k-mesh, a smearing of 0.2 eV, coarser grids, larger cores for a host's late metals, and plane waves that fade out around 390 eV. r²SCAN's energies are single points at those structures, on a 5×5×5 mesh (interpolated from a coarser one) with that cutoff at 450 eV and a search for lower electronic and magnetic states, and are extrapolated from a smearing of 0.1 eV to none. PBEsol, RPBE and optB86b-vdW gave single points on the coarse mesh, with spin only where r²SCAN has moments and with those structures stretched to each one's own lattice, and take r²SCAN's correction for the mesh.", "definitions": "A solution energy is that of putting one guest atom in the crystal, and is positive where that costs energy. The guest comes from face-centred cubic Au. A removed host atom goes to a reservoir at either of two limits. Each is where the host meets that pure element (body-centred cubic Mo; diamond-cubic Si) or, if that comes first, where the other element's vacancies cost nothing. Each method has its own limits, which are named as in r²SCAN. These are outer bounds, which ignore antisites, the host's other compounds and any that the guest would form. A relaxation volume is by how much the defect would swell a free crystal, from the cell's pressure. The strain energy is roughly what that swelling would take off the solution energy, and hasn't been taken off. A route's highest saddle includes the making of any vacancy, and so is its activation energy in equilibrium, along its easiest direction. Routes and sites that aren't listed aren't compared, and may be lower.", "known_errors": "These solution energies haven't been checked against measurements. Interstitials' barriers in compounds haven't been checked against measurements. In compounds, activation energies were on average 51% off the measured ones, and 9 of 10 were too high. That misses our mark for the values. In tests, a final mesh 1.6 times as dense moved 9 solution energies by 0.03 eV on average (0.9% of their size, and 0.06 eV at most). Cells of twice the size moved 15 solution energies by 0.05 eV on average (1.4% of their size, and 0.19 eV at most). VASP in our DFT code's place moved 9 solution energies by 0.01 eV on average (0.3% of their size, and 0.03 eV at most).", "doubts": ["Some of these results are doubtful; see the notes after them."], "host": {"name": "Mo₃Si", "structure": "Cr₃Si type (A15)", "space_group": "Pm-3n (223)", "r²SCAN lattice constants, Å": [4.884, 4.884, 4.884], "r²SCAN bulk modulus, GPa": 264, "supercell": "128 sites, at least 13.81 Å from their images", "formation energy, eV per atom": {"r²SCAN": -0.33, "PBEsol": -0.37, "RPBE": -0.31, "optB86b-vdW": -0.31}, "r²SCAN mean Bader charges, e": {"Mo": 0.21, "Si": -0.62}, "r²SCAN chemical potentials, in eV from the pure elements'": {"Mo-rich": {"Mo": 0.0, "Si": -1.32}, "Si-rich": {"Mo": -0.44, "Si": 0.0}}}, "sites": {"on the Mo site": {"solution energy, eV": {"against pure Mo": {"r²SCAN": 2.93, "PBEsol": 2.76, "RPBE": 2.74, "optB86b-vdW": 2.75}, "Mo-rich": {"r²SCAN": 2.93, "PBEsol": 2.76, "RPBE": 2.74, "optB86b-vdW": 2.75}, "Si-rich": {"r²SCAN": 2.49, "PBEsol": 2.27, "RPBE": 2.33, "optB86b-vdW": 2.34}}, "agreement": "r²SCAN, PBEsol, RPBE and optB86b-vdW put its value against pure Mo from 2.74 to 2.93 eV, a spread of 6% of r²SCAN's value.", "in r²SCAN": {"guest's nearest atoms' distances, Å": {"Mo": [2.56, 2.57, 3.0, 3.0, 3.01, 3.01, 3.01, 3.01, 3.01, 3.01], "Si": [2.76, 2.76, 2.76, 2.76]}, "guest's Bader charge, e": -0.91, "guest's Bader volume, Å³": 18.1, "guest's moment, μB": 0.0, "relaxation volume, Å³": 3.7, "those distances in the perfect crystal, Å": {"Mo": [2.44, 2.44, 2.99, 2.99, 2.99, 2.99, 2.99, 2.99, 2.99, 2.99], "Si": [2.73, 2.73, 2.73, 2.73]}, "guest's distance from the site, Å": 0.01, "largest move of a host atom, Å": 0.12, "strain energy of the fixed cell, eV": 0.01, "atoms around the guest (x y z from it, Å)": "Mo -2.56 0.00 0.00; Mo 2.57 0.00 0.00; Si -1.23 0.00 -2.47; Si -1.23 0.00 2.47; Si 1.25 -2.46 0.00; Si 1.25 2.46 0.00; Mo -1.23 -2.45 -1.22; Mo -1.23 -2.45 1.23; Mo -1.23 2.45 1.22; Mo -1.23 2.45 -1.22; Mo 1.25 -1.22 -2.45; Mo 1.25 -1.22 2.45; Mo 1.25 1.23 -2.45; Mo 1.25 1.23 2.45"}}, "on the Si site": {"solution energy, eV": {"against pure Si": {"r²SCAN": 1.99, "PBEsol": 1.97, "RPBE": 1.89, "optB86b-vdW": 1.81}, "Mo-rich": {"r²SCAN": 0.66, "PBEsol": 0.49, "RPBE": 0.67, "optB86b-vdW": 0.58}, "Si-rich": {"r²SCAN": 1.99, "PBEsol": 1.97, "RPBE": 1.89, "optB86b-vdW": 1.81}}, "agreement": "r²SCAN, PBEsol, RPBE and optB86b-vdW put its value against pure Si from 1.81 to 1.99 eV, a spread of 9% of r²SCAN's value.", "in r²SCAN": {"guest's nearest atoms' distances, Å": {"Mo": [2.78, 2.78, 2.78, 2.78, 2.78, 2.78, 2.78, 2.78, 2.79, 2.79, 2.79, 2.79]}, "guest's Bader charge, e": -1.26, "guest's Bader volume, Å³": 18.3, "guest's moment, μB": 0.0, "relaxation volume, Å³": 5.5, "those distances in the perfect crystal, Å": {"Mo": [2.73, 2.73, 2.73, 2.73, 2.73, 2.73, 2.73, 2.73, 2.73, 2.73, 2.73, 2.73]}, "guest's distance from the site, Å": 0.0, "largest move of a host atom, Å": 0.06, "strain energy of the fixed cell, eV": 0.01, "atoms around the guest (x y z from it, Å)": "Mo 1.24 0.00 -2.49; Mo 1.24 0.00 2.49; Mo -1.24 0.00 2.49; Mo -1.24 0.00 -2.49; Mo 2.49 1.24 0.00; Mo 2.49 -1.24 0.00; Mo -2.49 -1.24 0.00; Mo -2.49 1.24 0.00; Mo 0.00 -2.49 1.24; Mo 0.00 2.49 1.24; Mo 0.00 2.49 -1.24; Mo 0.00 -2.49 -1.24"}}, "added, as an interstitial": {"solution energy, eV": {"r²SCAN": 7.49, "PBEsol": 7.25, "RPBE": 6.9, "optB86b-vdW": 6.99}, "agreement": "r²SCAN, PBEsol, RPBE and optB86b-vdW put it from 6.90 to 7.49 eV, a spread of 8% of r²SCAN's value.", "in r²SCAN": {"form": "The guest is on a site of Si, 0.05 Å from its centre. Empty or shared site: Mo (2.8 Å from the guest). An atom of Si (2.4 Å from the guest) lies off the sites, 2.29 Å from an atom of Mo. An atom of Mo (3.8 Å from the guest) lies off the sites, 2.29 Å from an atom of Si.", "guest's nearest atoms' distances, Å": {"Si": [2.38], "Mo": [2.74, 2.74, 2.76, 2.76, 2.77, 2.8, 2.82, 2.82, 2.87, 2.88, 2.91]}, "guest's Bader charge, e": -1.32, "guest's Bader volume, Å³": 18.5, "guest's moment, μB": 0.0, "relaxation volume, Å³": 26.1, "atoms around the guest (x y z from it, Å)": "Si -1.25 -1.90 -0.72; Mo 2.44 -0.04 1.24; Mo 1.20 2.47 -0.01; Mo 2.45 -0.04 -1.26; Mo -0.04 1.20 2.49; Mo -1.28 2.46 -0.02; Mo -2.51 -0.06 1.23; Mo -0.02 1.24 -2.53; Mo 1.14 -2.58 0.06; Mo 0.03 -1.26 2.58; Mo -2.57 0.07 -1.30; Mo 0.02 -1.22 -2.64", "strain energy of the fixed cell, eV": 0.3}}}, "compared": {"Mo-rich": {"lowest of these sites": {"r²SCAN": "Si site", "PBEsol": "Si site", "RPBE": "Si site", "optB86b-vdW": "Si site"}, "each route's highest saddle over the guest on its lowest site, eV": {"as an interstitial": {"r²SCAN": 8.23, "PBEsol": 8.22, "RPBE": 7.62, "optB86b-vdW": 7.85}, "by Mo vacancies": {"r²SCAN": 6.08, "PBEsol": 6.2, "RPBE": 5.51, "optB86b-vdW": 5.78}}, "lowest of these routes": {"r²SCAN": "by Mo vacancies", "PBEsol": "by Mo vacancies", "RPBE": "by Mo vacancies", "optB86b-vdW": "by Mo vacancies"}}, "Si-rich": {"lowest of these sites": {"r²SCAN": "Si site", "PBEsol": "Si site", "RPBE": "Si site", "optB86b-vdW": "Si site"}, "each route's highest saddle over the guest on its lowest site, eV": {"as an interstitial": {"r²SCAN": 6.91, "PBEsol": 6.74, "RPBE": 6.4, "optB86b-vdW": 6.63}, "by Mo vacancies": {"r²SCAN": 3.87, "PBEsol": 3.73, "RPBE": 3.47, "optB86b-vdW": 3.74}}, "lowest of these routes": {"r²SCAN": "by Mo vacancies", "PBEsol": "by Mo vacancies", "RPBE": "by Mo vacancies", "optB86b-vdW": "by Mo vacancies"}}}, "notes_on_the_results": {"doubts": ["The route by Mo vacancies has doubts, which its own record lists."]}, "run_times": ["r²SCAN relaxation of the perfect supercell, in our DFT code (128 atoms): 153 s on 16 vCPUs (Intel Xeon).", "r²SCAN single points at the full cutoff, on the fine mesh with a search for lower electronic states, and on the coarse mesh, in our DFT code, 5 runs (128 to 129 atoms): 40 to 45 s each on one H100.", "single points in PBEsol, RPBE, optB86b-vdW, in our DFT code, 4 runs (128 to 129 atoms): 12 to 18 s each on one H100.", "relaxations of a reference crystal or molecule in each functional, in our DFT code, 8 runs (1 to 8 atoms): 5 to 21 s each on 8 vCPUs (AMD EPYC, Intel Xeon).", "a search for single sites' forms with the learned potential PET-MAD-S 1.6, which only proposes structures, 2 runs (128 atoms): 75 to 82 s each on 4 vCPUs (Intel Xeon).", "r²SCAN relaxations of one site, in our DFT code, 2 runs (128 atoms): 159 to 172 s each on 8 vCPUs (Intel Xeon 6975P-C).", "a search for forms and paths with the learned potential PET-MAD-S 1.6, which only proposes structures (129 atoms): 4,339 s on 8 vCPUs (AMD EPYC).", "a stretch of the search for the lowest path, which is many r²SCAN relaxations and elastic bands, in our DFT code (129 atoms): 1,886 s on one H100."]}